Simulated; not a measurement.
{"formula": "Sc6Te2S", "space_group": "C2/m", "property": "electron–phonon coupling and superconductivity", "method": {"name": "Harmonic phonons and their coupling to the electrons by linear response in r²SCAN, without spin–orbit coupling, and then the isotropic Eliashberg equations, with an assumed μ* of 0.13, the conventional value (arXiv:cond-mat/9604124), which we take at the phonons' root mean square energy", "program": "dft", "known_error": "In our tests on 39 superconductors it gave 0.3 to 5.5 times the measured transition temperature, and typically 1.3 times, on 20 its λ was typically 1.5 times the value inferred from experiment, and a few metals that hardly superconduct, or don't, got transitions of up to 12 K."}, "notes": ["The mesh of phonons stands for a supercell 11 Å wide. The electrons' smearing of 0.4 eV, with which the phonons were calculated, can hide a weak charge-density wave. For the sums over the Fermi surface, the phonons and their coupling were interpolated onto a much denser mesh.", "Spin fluctuations are left out, and if they are strong here they would lower the transition, or remove it.", "A transition temperature of zero means that none was found down to 0.1 K.", "Our own script gets the gap at 0 K, which is Δ and not 2Δ, from the isotropic transition by Mitrović's fit, the coherence length from that gap, and the penetration depth from λ and the plasma energy, as means over directions for a crystal without defects."], "caution": "Some of these results are doubtful; see the notes after them.", "values": {"electron_phonon_coupling_lambda": 0.37, "lambda_by_the_element_that_moves": {"Sc": 0.24, "Te": 0.11, "S": 0.02}, "three_lowest_branches_share_of_lambda_percent": 22, "most_strongly_coupled_share_of_the_zone_that_gives_half_of_lambda_percent": 44, "superconducting_temperature_K": 0.16, "superconducting_temperature_at_other_mu_star_K": {"0.10": 0.46, "0.16": 0}, "superconducting_temperature_anisotropic_K": 0.31, "superconducting_temperature_by_mcmillans_formula_K": 0.19, "superconducting_temperature_by_allen_and_dynes_formula_K": 0.2, "superconducting_gap_meV": 0.025, "london_penetration_depth_nm": 100, "coherence_length_nm": 1500, "sommerfeld_coefficient_with_phonon_enhancement_mJ_per_K2_per_mol_of_formula_units": 20, "states_of_both_spins_at_fermi_level_per_eV_per_atom": 0.7, "plasma_energy_eV": 2.3, "root_mean_square_fermi_speed_1e6_m_per_s": 0.25, "coupling_weighted_logarithmic_mean_phonon_energy_meV": 17, "coupling_weighted_root_mean_square_phonon_energy_meV": 20, "lambda_times_mean_square_phonon_energy_meV2": 160, "phonon_energy_below_which_half_of_lambda_lies_meV": 18, "highest_phonon_energy_meV": 47}, "structure": {"cell": {"a": 11.464, "b": 3.805, "c": 9.116, "beta": 92.36}, "sites": [["Sc", "4i", 0.0506, 0, 0.2759], ["Sc", "4i", 0.3637, 0, 0.0516], ["Sc", "4i", 0.3646, 0, 0.4578], ["Te", "4i", 0.2486, 0, 0.7501], ["S", "2a", 0, 0, 0]], "relaxed_in": "r²SCAN", "starting_structure": "a guess, made by putting other elements into another crystal's structure, and relaxing or resizing it with learned potentials"}, "ground_state": {"method": "r²SCAN", "program": "dft", "energy_above_hull_meV_per_atom": 2, "magnetic_order": "none"}, "notes_on_the_results": {"notes": ["The anisotropic transition temperature is from equations that let the gap vary over the Fermi surface, and follow the density of states away from the Fermi level. At a quarter of that temperature, the middle 90% of the states at the Fermi level have gaps of 0.022 to 0.062 meV, a spread of 103% of their mean. With a transition under 1 K, that spread is unsure, and isn't among the values.", "With an eighth of the points on the mesh for the Fermi surface, λ comes out within 1%, and the transition within 0.1 K. The full mesh's density of states is within 3% of the converged one. The phonons' own mesh wasn't refined. The phonons were calculated directly at none of the wavevectors that would double the primitive cell, so an instability there could be missed."]}, "run_times": {"this_property": ["r²SCAN single point (9 atoms, 48 k-points): 7 s on 4 vCPUs (Intel Xeon).", "r²SCAN single point (9 atoms, 432 k-points): 20 s on 16 vCPUs (Intel Xeon).", "r²SCAN relaxation (9 atoms, 192 k-points, 2 steps): 14 s on 16 vCPUs (Intel Xeon).", "r²SCAN DFPT electron–phonon coupling with its ground state, Boltzmann resistivity and Eliashberg equations (9 atoms, 243 k-points, 9-point q-mesh, 4,608-point fine k- and q-mesh): 62 min on 60 vCPUs (Intel Xeon).", "Together these used 62 vCPU-hours."]}}